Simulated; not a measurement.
{"formula": "Na2Cu(CO3)2·3H2O", "space_group": "P2_1/c", "property": "magnetic ordering temperature, exchange couplings and magnons", "method": {"name": "r²SCAN+U+rVV10 (U = 3 eV on Cu) fit to collinear orders' energies, with a classical Monte Carlo", "program": "The DFT code and UppASD 6.0.2", "known_error": "Our tests had too few crystals with such spins to give its error."}, "notes": ["These values belong to the calculated collinear order, which may well not be the real one, and another order would have others.", "The couplings are from the energies of collinear orders, with the relaxed crystal held. 14 runs were made, in cells of up to 160 atoms. The k-meshes have 8 to 12 points.", "Without a U, this fit gave KCuF₃ five times its measured temperature, so with spins on Cu its temperatures may be far too high.", "The model leaves out anisotropy, which can hold a collinear order against a small gain.", "The Curie–Weiss temperature is much rougher than an ordering temperature, and can have the wrong sign where couplings compete.", "A coupling's neighbours are the number of such pairs that an atom of its first site has, on average.", "With the same couplings, quantum spins S would have mean-field and Curie–Weiss temperatures (S + 1)/S times as large as these classical ones.", "With a U the couplings and magnons may still be too strong. Classical spins order too low, which can hide that in the temperature.", "The remaining notes are on the crystal's structure and ground state.", "In our tests on ten oxides and oxychlorides of divalent Cu, the gap in r²SCAN with a U missed measured ones by 0.4 eV on average, and was from 1.0 too narrow to 0.4 too wide.", "r²SCAN+U+rVV10 can choose the wrong magnetic order, or give one to a crystal that really has none."], "caution": "The crystal's structure or ground state is in some doubt; see the notes after the results.", "values": {"curie_temperature_K": null, "mean_field_temperature_K": null, "curie_weiss_temperature_K": 2.5, "model_keeps_the_order": false, "magnon_bandwidth_meV": null, "mean_spins_with_what_they_induce_μB": {"Cu": 1.0}, "chief_couplings": [{"pair": "Cu–Cu", "distance_Å": 4.42, "neighbours": 2, "J_meV": 0.28}, {"pair": "Cu–Cu", "distance_Å": 5.43, "neighbours": 1, "J_meV": 0.05}, {"pair": "Cu–Cu", "distance_Å": 6.04, "neighbours": 2, "J_meV": 0.03}, {"pair": "Cu–Cu", "distance_Å": 7.93, "neighbours": 2, "J_meV": -0.01}]}, "structure": {"cell": {"a": 9.613, "b": 6.037, "c": 16.167, "beta": 123.54}, "sites": [["Na", "4e", 0.0358, 0.2335, 0.201], ["Na", "4e", 0.2949, 0.0231, 0.9035], ["Cu", "4e", 0.2993, 0.5005, 0.1769], ["H", "4e", 0.0229, 0.2409, 0.0142], ["H", "4e", 0.1467, 0.0694, 0.0914], ["H", "4e", 0.2759, 0.5501, 0.8904], ["H", "4e", 0.2927, 0.6093, 0.9888], ["H", "4e", 0.4332, 0.0179, 0.121], ["H", "4e", 0.45, 0.2483, 0.5899], ["C", "4e", 0.0915, 0.7379, 0.1686], ["C", "4e", 0.442, 0.149, 0.3256], ["O", "4e", 0.0175, 0.1416, 0.8354], ["O", "4e", 0.1154, 0.2254, 0.0841], ["O", "4e", 0.1429, 0.7426, 0.6087], ["O", "4e", 0.1663, 0.5795, 0.2333], ["O", "4e", 0.2362, 0.6552, 0.9197], ["O", "4e", 0.3154, 0.1489, 0.3303], ["O", "4e", 0.4311, 0.5186, 0.118], ["O", "4e", 0.4457, 0.0942, 0.0728], ["O", "4e", 0.4578, 0.2221, 0.7674]], "relaxed_in": "r²SCAN+U+rVV10 (U = 3 eV on Cu)", "starting_structure": "a measured one from the Crystallography Open Database"}, "ground_state": {"method": "r²SCAN+U+rVV10", "program": "dft", "energy_above_hull_meV_per_atom": 8, "magnetic_order": "ferromagnetic", "kind_of_order_is_decided_in_this_method": false}, "notes_on_the_results": {"notes": ["They are fitted to E = −Σ J e·e over pairs of unit vectors, so a positive J favours parallel spins. There are 7 couplings, out to 8.6 Å, which take in those of longer bonds. Of the couplings, 3 are too small to tell from none, and taken as none. The fit has no separate term for 2 bonds within that reach, the shortest at 8.12 Å, so their couplings are either missing or taken in by others. The fit misses the energies by 0.00 meV per spin, where those energies span 0.62 meV per spin.", "All of one atom's couplings add up to: Cu +0.65 meV.", "Cooled in UppASD, the model ends in another collinear order, 0.01 meV per spin below this order. That gain is 3.3% of the cooled state's energy. In that state the Cu–Cu pairs at 7.93 Å that are parallel in this order have a mean cosine of −1.00.", "In a classical Monte Carlo (UppASD) the cooled state orders at 1.00 K, against 2.6 K in mean field. Since that state isn't the collinear order that was calculated, neither of its temperatures is given as a value.", "The remaining notes are on the crystal's structure and ground state.", "The magnetic order is undecided, since the lowest states are too close to rank with confidence."]}, "run_times": {"this_property": ["r²SCAN+U+rVV10 single point, 14 runs (spin-polarised): from 20 s (80 atoms, 12 k-points) to 83 s (160 atoms, 8 k-points) on 16 vCPUs, summing to 11 min.", "UppASD, classical Heisenberg Monte Carlo temperature scan with the model's ground state (4 spins and 14 couplings per cell, supercells of some thousands of spins): 16 s on 16 vCPUs (Intel Xeon).", "Together these used 3.1 vCPU-hours."]}}